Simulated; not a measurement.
{"formula": "K2(BF4)F2", "space_group": "Cm", "property": "Bader charges", "method": {"name": "r²SCAN, with Bader's analysis of the density", "program": "our DFT code", "known_error": "In our tests on over 100 crystals, our DFT code's and VASP's mean charges of an element differed by 0.01 e in the median, and by about 0.3 e at most, in perchlorates, where our DFT code's match a calculation with all the electrons."}, "notes": ["Sites are numbered by element in the order of the structure's list, and are given only where an element's atoms differ by 0.05 e or more.", "A Bader charge is not an oxidation state: in a salt it's usually smaller, and in an alloy it also counts how the atoms share the space.", "Our own script averages the atoms' charges, and gives any maximum of the density on a bond between two like atoms of a non-metal or metalloid to those atoms.", "The remaining notes are on the crystal's structure and ground state.", "Where the moments lie on non-metals, the gap in r²SCAN can be far narrower than a hybrid functional's.", "r²SCAN can choose the wrong magnetic order, or give one to a crystal that really has none."], "caution": "The crystal's structure or ground state is in some doubt; see the notes after the results.", "values": {"mean_charges_e": {"K": 0.92, "B": 2.51, "F": -0.72}, "charges_of_unlike_sites_e": {"F1": -0.86, "F2": -0.86, "F3": -0.86, "F4": -0.45}, "mean_basin_volumes_Å3": {"K": 19.0, "B": 1.0, "F": 15.4}}, "structure": {"cell": {"a": 9.607, "b": 5.478, "c": 4.99, "beta": 92.66}, "sites": [["K", "2a", 0, 0, 0], ["K", "2a", 0.3031, 0, 0.5123], ["B", "2a", 0.6186, 0, 0.5835], ["F", "2a", 0.5707, 0, 0.8417], ["F", "2a", 0.7635, 0, 0.5757], ["F", "4b", 0.0648, 0.2885, 0.4519], ["F", "4b", 0.28, 0.1775, 0.0165]], "relaxed_in": "r²SCAN", "starting_structure": "a calculated one from the Alexandria database"}, "ground_state": {"method": "r²SCAN", "program": "our DFT code", "energy_above_hull_meV_per_atom": 41, "magnetic_order": "antiferromagnetic", "kind_of_order_is_decided_in_this_method": false}, "notes_on_the_results": {"notes": ["The remaining notes are on the crystal's structure and ground state.", "The magnetic order is undecided, since the lowest states are too close to rank with confidence.", "The gap depends on the order: in r²SCAN and on the same k-points, another state, with a net moment of 1.0 μB per formula unit, has a gap that is 0.17 eV narrower."]}, "run_times": {"this_property": ["Our DFT code, r²SCAN single point with Bader charges (18 atoms, 150 k-points, spin-polarised): 47 s on 16 vCPUs (Intel Xeon)."]}}